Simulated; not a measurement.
{"formula": "Ag3Hf2F14", "space_group": "P-1", "property": "surface energy and band edges", "of": {"face": "(1 0 -2)", "terminations": ["F, with F at 0.33 Å and F at 0.42 Å beneath it as cut", "F, with F at 0.09 Å and F at 0.50 Å beneath it as cut"]}, "method": {"name": "r²SCAN on a slab", "program": "dft"}, "notes": ["The slab's two sides differ, so its energy and stress are their means, and any pair of numbers is in the order of the terminations.", "The slab is bare and stoichiometric. A learned potential (PET-OMat) chose its cut and starting positions, from which r²SCAN relaxed it, with its middle held.", "The values leave out spin–orbit coupling.", "The remaining notes are on the crystal's structure and ground state.", "r²SCAN can choose the wrong magnetic order, or give one to a crystal that really has none."], "caution": "Some of these results are doubtful; see the notes after them.", "structure": {"cell": {"a": 5.635, "b": 5.688, "c": 9.214, "alpha": 87.82, "beta": 88.52, "gamma": 71.94}, "sites": [["Ag", "1a", 0, 0, 0], ["Ag", "2i", 0.1835, 0.1924, 0.6077], ["Hf", "2i", 0.4052, 0.4063, 0.2138], ["F", "1b", 0, 0, 0.5], ["F", "1e", 0.5, 0.5, 0], ["F", "2i", 0.157, 0.2852, 0.1264], ["F", "2i", 0.1591, 0.5097, 0.3899], ["F", "2i", 0.1722, 0.7639, 0.1728], ["F", "2i", 0.31, 0.8965, 0.8573], ["F", "2i", 0.3582, 0.4214, 0.712], ["F", "2i", 0.4966, 0.8599, 0.6184]], "relaxed_in": "r²SCAN", "starting_structure": "a measured one from the Crystallography Open Database", "slab": {"atoms": 190, "thickness_A": 17.3, "surface_cell": {"a": 11.38, "b": 14.35, "gamma": 82.6}}}, "values": {"mean_surface_energy_J_per_m2": null, "ionisation_energy_eV": null, "electron_affinity_eV": null}, "ground_state": {"method": "r²SCAN", "program": "dft", "energy_above_hull_meV_per_atom": 25, "magnetic_order": "antiferromagnetic"}, "notes_on_the_results": {"notes": ["The slab, or the cell that it's set against, may not have kept the crystal's state of spins and orbitals, since the slab has under a quarter of that cell's gap. So its figures are unreliable, and none is given as a value.", "The cut breaks 3.7 Hf–F (2.09 to 2.12 Å) and 2.5 Ag–F (2.10 Å) bonds per nm², besides 4.9 Ag–F (2.68 to 2.77 Å) contacts, for the two new faces together.", "The remaining notes are on the crystal's structure and ground state.", "The crystal's relaxation began in space group C2/m with 19 atoms in the primitive cell, and didn't keep that symmetry.", "Without a U, the gap in r²SCAN of a compound with moments on an open d shell can be several times too narrow."], "on_the_method": {"known_error": "None applies, since it gives no value."}}, "run_times": {"this_property": ["The learned potential PET-OMat, first guess at the structure, which DFT may not use (38 atoms): 13 s on 4 vCPUs (AMD EPYC).", "The learned potential PET-OMat, screening and relaxations of candidate slabs, 5 runs: from 11 s (at most 96 atoms) to 15 min (at most 183 atoms, 11 faces) on 16 vCPUs (AMD EPYC), summing to 28 min.", "r²SCAN relaxation in a fixed cell, 10 runs (spin-polarised, cell with vacuum): from 2.2 min (76 atoms, 6 k-points, 7 steps) to 13 min (114 atoms, 28 k-points, 5 steps) on 16 vCPUs (AMD EPYC), summing to 71 min.", "r²SCAN relaxation in a fixed cell, 3 runs (spin-polarised, cell with vacuum): from 5.8 min (114 atoms, 12 k-points, 3 steps) to 22 min (190 atoms, 12 k-points, 7 steps) on 32 vCPUs, summing to 40 min.", "r²SCAN single point, 20 runs (spin-polarised): from 17 s (38 atoms, 24 k-points) to 15 min (114 atoms, 20 k-points, cell with vacuum) on 16 vCPUs (AMD EPYC), summing to 96 min.", "r²SCAN single point, 4 runs (spin-polarised, cell with vacuum): from 3.9 min (114 atoms, 50 k-points) to 23 min (190 atoms, 20 k-points) on 32 vCPUs, summing to 51 min.", "r²SCAN single point with band energies, 4 runs (spin-polarised): from 16 s (38 atoms, 16 k-points, bands at 1 k-point) to 18 min (190 atoms, 6 k-points, bands at 14 k-points, cell with vacuum) on 16 vCPUs (AMD EPYC), summing to 48 min.", "r²SCAN single point with band energies (190 atoms, 20 k-points, bands at 14 k-points, spin-polarised, cell with vacuum): 23 min on 32 vCPUs (AMD EPYC).", "HSE06 single point with band energies (38 atoms, 16 k-points, bands at 1 k-point, spin-polarised): 76 s on 32 vCPUs (AMD EPYC).", "HSE06 single point, 3 runs (spin-polarised, cell with vacuum): from 21 min (114 atoms, 4 k-points) to 39 min (76 atoms, 8 k-points) on 16 vCPUs (AMD EPYC), summing to 88 min.", "HSE06 single point (76 atoms, 8 k-points, spin-polarised, cell with vacuum): 12 min on 32 vCPUs (AMD EPYC).", "Together these used 156 vCPU-hours.", "These runs were for 5 cuts of its faces together."]}}